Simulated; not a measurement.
{"formula": "C13H15NO3", "space_group": "P-1", "property": "relaxed structure and formation energy", "method": {"name": "r²SCAN+rVV10", "program": "dft", "known_error": "On molecular and organic crystals with hydrogen in our tests, none with a Hubbard U, it put 14 formation energies 0.1 eV per atom below their measured enthalpies, and made volumes 5% too small, on average. Its competing phases and elements may have used any of our builds. Put on one zero, their energies agreed within 0.13 meV per atom in nine of ten, but about one magnetic run in fifty ended in another state."}, "notes": ["The hull is built from a list of measured and predicted phases of these elements, in the same method. Most of those were relaxed by a learned potential and then loosely by DFT, which in a few left the potential's cell as it was.", "The formation energy leaves out zero-point energy, which matters with so much hydrogen, and in our tests those of compounds rich in N–H bonds lay 0.06 to 0.19 eV per atom below their measured enthalpies.", "The cohesive energy is relative to free atoms, and not to free molecules.", "An organic compound can lie far above the hull and still keep, since its bonds change only over high barriers.", "The groups are judged by their atoms' distances, and leave out bonds to metals.", "A label such as C1 counts that element's sites, in the structure's order.", "The formation energy is relative to graphite, H₂ molecules, O₂ molecules and N₂ molecules.", "Our list of phases has no other structure of this formula, so none was compared.", "In a crystal of molecules, the gap in r²SCAN+rVV10 was typically 35 to 45% narrower than by G₀W₀ in our tests."], "structure": {"cell": {"a": 5.048, "b": 10.274, "c": 11.39, "alpha": 106.71, "beta": 102.07, "gamma": 93.82}, "sites": [["C", "2i", 0.0159, 0.23, 0.1593], ["C", "2i", 0.0221, 0.3549, 0.2742], ["C", "2i", 0.0432, 0.4921, 0.2524], ["C", "2i", 0.161, 0.4905, 0.856], ["C", "2i", 0.1719, 0.8753, 0.8331], ["C", "2i", 0.19, 0.1681, 0.5229], ["C", "2i", 0.2346, 0.5939, 0.3297], ["C", "2i", 0.227, 0.6791, 0.674], ["C", "2i", 0.3059, 0.8291, 0.7379], ["C", "2i", 0.3499, 0.0478, 0.3484], ["C", "2i", 0.4359, 0.0563, 0.8333], ["C", "2i", 0.4429, 0.7983, 0.1269], ["C", "2i", 0.4747, 0.943, 0.736], ["H", "2i", -0.0223, 0.1295, 0.4737], ["H", "2i", 0.134, 0.558, 0.9451], ["H", "2i", 0.1368, 0.3852, 0.8586], ["H", "2i", 0.2063, 0.3519, 0.3438], ["H", "2i", 0.1759, 0.651, 0.5712], ["H", "2i", 0.1948, 0.0799, 0.9645], ["H", "2i", 0.2082, 0.2738, 0.5821], ["H", "2i", 0.2457, 0.6963, 0.3208], ["H", "2i", 0.2205, 0.7893, 0.1097], ["H", "2i", 0.2645, 0.1031, 0.5795], ["H", "2i", 0.3824, 0.578, 0.4067], ["H", "2i", 0.3716, 0.5177, 0.8516], ["H", "2i", 0.3934, 0.6226, 0.7016], ["H", "2i", 0.4988, 0.2593, 0.958], ["H", "2i", 0.512, 0.7526, 0.2015], ["O", "2i", 0.1588, 0.2273, 0.083], ["O", "2i", 0.2157, 0.9432, 0.345], ["O", "2i", 0.355, 0.1703, 0.4344], ["N", "2i", 0.2549, 0.0136, 0.8908]], "relaxed_in": "r²SCAN+rVV10", "before_relaxation": {"source": "a measured one from the Crystallography Open Database", "space_group": "P-1", "cell": {"a": 5.16, "b": 10.562, "c": 11.939, "alpha": 108.1, "beta": 99, "gamma": 94.54}, "sites": [["C", "2i", 0.0106, 0.2248, 0.1602], ["C", "2i", 0.016, 0.3481, 0.2724], ["C", "2i", 0.0335, 0.481, 0.2528], ["C", "2i", 0.1627, 0.5044, 0.8469], ["C", "2i", 0.175, 0.878, 0.8314], ["C", "2i", 0.1989, 0.1698, 0.5192], ["C", "2i", 0.2139, 0.5824, 0.3246], ["C", "2i", 0.2273, 0.6861, 0.6747], ["C", "2i", 0.3054, 0.8333, 0.7383], ["C", "2i", 0.3543, 0.0474, 0.3474], ["C", "2i", 0.4344, 0.0553, 0.8319], ["C", "2i", 0.4459, 0.8018, 0.128], ["C", "2i", 0.4719, 0.9446, 0.7364], ["H", "2i", 0.018, 0.1362, 0.4805], ["H", "2i", 0.1263, 0.5577, 0.9225], ["H", "2i", 0.1499, 0.4117, 0.8424], ["H", "2i", 0.1744, 0.3506, 0.3307], ["H", "2i", 0.1793, 0.6668, 0.5886], ["H", "2i", 0.2023, 0.0625, 0.9502], ["H", "2i", 0.2096, 0.2603, 0.5722], ["H", "2i", 0.2241, 0.6651, 0.3121], ["H", "2i", 0.2565, 0.7961, 0.1095], ["H", "2i", 0.2634, 0.1141, 0.5645], ["H", "2i", 0.3298, 0.5705, 0.3874], ["H", "2i", 0.3382, 0.5344, 0.8399], ["H", "2i", 0.3696, 0.6359, 0.6913], ["H", "2i", 0.4913, 0.2475, 0.9423], ["H", "2i", 0.4948, 0.7645, 0.1907], ["O", "2i", 0.1514, 0.2209, 0.0856], ["O", "2i", 0.2236, 0.9469, 0.3454], ["O", "2i", 0.3584, 0.1681, 0.4295], ["N", "2i", 0.2562, 0.0131, 0.8886]]}}, "values": {"formation_energy_eV_per_atom": -0.231, "energy_above_hull_meV_per_atom": 177, "cohesive_energy_eV_per_atom": 4.87, "band_gap_eV": 3.43, "gap_is_direct": true, "least_direct_gap_eV": 3.43, "density_g_per_cm3": 1.41, "volume_Å3_per_atom": 8.56, "magnetic_order": "none", "covalent_groups_of_non_metals_per_formula_unit": {"C13H15NO3": 1}, "dimensions_of_bonding": 0, "is_polar": false, "nearest_neighbours_Å": {"H–N": 1.03, "C–H": 1.08, "C–O": 1.22, "C–C": 1.33, "C–N": 1.35}, "neighbours": {"C1": "1 O at 1.24 Å and 2 C at 1.42 and 1.54 Å", "C2": "1 H at 1.10 Å and 3 C (1 at 1.50, 1 at 1.54 and 1 at 1.56 Å)", "C3": "3 C (1 at 1.33 and 2 at 1.50 Å)", "C4 and C12": "3 H at 1.09 to 1.10 Å and 1 C at 1.48 to 1.50 Å", "C5 and C11": "1 N at 1.35 to 1.38 Å and 2 C at 1.38 to 1.48 Å", "C6": "3 H at 1.09 Å and 1 O at 1.44 Å", "C7": "2 H at 1.08 and 1.09 Å (117° apart) and 1 C at 1.33 Å", "C8": "2 H at 1.09 Å (107° apart) and 2 C at 1.49 and 1.56 Å (C–C–C 103°)", "C9 and C13": "3 C at 1.38 to 1.49 Å", "C10": "2 O at 1.22 and 1.35 Å and 1 C at 1.45 Å", "H1, H2, H3, H4, H5, H7, H8, H9, H10, H11, H12, H13, H14 and H15": "1 C at 1.08 to 1.10 Å", "H6": "1 N at 1.03 Å, facing 1 O at 1.76 Å (N–H···O 163°)", "O1 and O2": "1 C at 1.22 to 1.24 Å", "O3": "2 C at 1.35 and 1.44 Å (115° apart)", "N": "1 H at 1.03 Å and 2 C at 1.35 and 1.38 Å (C–N–C 109°)"}, "lowest_mixture_of_other_formulas": [{"formula": "C", "share_of_atoms": 0.359}, {"formula": "CH4", "space_group": "I-43m", "share_of_atoms": 0.234, "formation_energy_eV_per_atom": -0.258, "structure_is_from": "the Materials Project"}, {"formula": "NH3·H2O", "space_group": "Pbca", "share_of_atoms": 0.219, "formation_energy_eV_per_atom": -0.675}, {"formula": "H2O", "space_group": "R-3", "share_of_atoms": 0.188, "formation_energy_eV_per_atom": -1.067, "structure_is_from": "the Materials Project"}], "energy_above_that_mixture_meV_per_atom": 177}, "measured": ["Measured at an unlisted temperature: a = 5.160 Å, b = 10.562 Å, c = 11.939 Å, α = 108.10°, β = 99.00° and γ = 94.54° (Journal of Organic Chemistry, 2005; COD 4020382). The relaxed volume is 9.4% smaller. In the measured cell, the relaxed fractional coordinates put every atom but H within 0.21 Å of its measured place, and every H within 0.40 Å. A measured place of H is often rough, above all where it was found with X-rays, which hardly see H and put it too near the atom that it is bonded to."], "notes_on_the_results": {"notes": ["DFT reaches this structure both by itself and after a learned potential has taken the relaxation's first steps. No distortion of lower symmetry was looked for, except any that an order of spins or orbitals brings, so the crystal may be unstable against one.", "Its volume ends 9% smaller than in the measured structure from which it began. The calculation leaves out thermal and zero-point expansion.", "The strongest bonds, judged by their lengths, form separate C₁₃H₁₅O₃N groups, and the shortest contact between those is H–O at 1.76 Å. Between atoms other than H it is O–N at 2.77 Å.", "No moments survive from a start with parallel spins.", "The band gap is direct, at the zone-boundary point k = (0.5, 0, 0). Here k is in the reciprocal axes of the conventional cell."]}, "run_times": {"relaxation_and_ground_state": ["The learned potential PET-MAD, first guess at the structure, which DFT may not use (64 atoms): 59 s on 4 vCPUs (AMD EPYC).", "r²SCAN+rVV10 single point, 2 runs (64 atoms, 16 k-points, spin-polarised): 13 to 14 s each on 16 vCPUs (AMD EPYC).", "r²SCAN+rVV10 relaxation, 5 runs (64 atoms): from 10 s (20 k-points, 2 steps) to 33 s (16 k-points, 16 steps) on 16 vCPUs (AMD EPYC), summing to 1.9 min.", "r²SCAN+rVV10 single point with band energies, 3 runs (64 atoms, 20 k-points): from 11 s (bands at 15 k-points) to 23 s (bands at 81 k-points) on 16 vCPUs (AMD EPYC), summing to 49 s.", "Together these used 55 vCPU-minutes."]}}